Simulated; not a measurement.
{"formula": "CsKCo2Cl8", "space_group": "P-1", "property": "relaxed structure and formation energy", "method": {"name": "r²SCAN+U+rVV10 (U = 2.3 eV on Co)", "program": "dft", "known_error": "On oxides and halides with a U in our tests, it missed measured formation enthalpies by 0.03 eV per atom and volumes by 2% on average. Its competing phases and elements may have used any of our builds. Put on one zero, their energies agreed within 0.13 meV per atom in nine of ten, but about one magnetic run in fifty ended in another state."}, "notes": ["A learned potential took the relaxation's first steps, and DFT finished it. No distortion of lower symmetry was looked for, except any that an order of spins or orbitals brings, so the crystal may be unstable against one.", "The hull is built from a list of measured and predicted phases of these elements, in the same method. Most of those were relaxed by a learned potential and then loosely by DFT, which in a few left the potential's cell as it was.", "The energies of the metals with a U, and of O₂, F₂ and Cl₂, each have a shift that is fitted to measured formation enthalpies.", "A label such as Cl1 counts that element's sites, in the structure's order.", "The formation energy is relative to bcc Cs, bcc K, Co's fitted energy and Cl₂'s fitted energy.", "Our list of phases has no other structure of this formula, so none was compared.", "Its gap is called direct or indirect in the zone of the magnetic cell, which is twice as large as the crystal's primitive cell and folds its bands.", "In our tests on five chlorides and bromides, the gap in r²SCAN with a U was up to 1.5 eV too narrow.", "r²SCAN+U+rVV10 can choose the wrong magnetic order, or give one to a crystal that really has none.", "With a U, an order of the d orbitals can distort a crystal far more than it really does."], "caution": "Some of these results are doubtful; see the notes after them.", "values": {"formation_energy_eV_per_atom": -1.256, "energy_above_hull_meV_per_atom": 82, "band_gap_eV": 1.5, "gap_is_direct": false, "least_direct_gap_eV": 1.51, "density_g_per_cm3": 2.68, "volume_Å3_per_atom": 29.57, "magnetic_order": "antiferromagnetic", "kind_of_order_is_decided_in_this_method": true, "net_moment_μB_per_formula_unit": 0.0, "dimensions_of_bonding": 3, "is_polar": false, "nearest_neighbours_Å": {"Co–Cl": 2.17, "K–Cl": 3.11, "Cs–Cl": 3.53}, "neighbours": {"Cs": "12 Cl at 3.53 to 3.86 Å [CsCl₁₂ cuboctahedron]", "K": "6 Cl (4 at 3.11 and 2 at 3.13 Å) [KCl₆ octahedron, angles 87 to 93°]", "Co": "4 Cl (1 at 2.17 and 3 at 2.18 Å) [CoCl₄ tetrahedron]", "Cl1, Cl2 and Cl4": "1 Co at 2.18 Å, 1 K at 3.11 to 3.13 Å and 1 Cs at 3.53 to 3.58 Å", "Cl3": "1 Co at 2.17 Å and 3 Cs (1 at 3.78, 1 at 3.85 and 1 at 3.86 Å)"}, "lowest_mixture_of_other_formulas": [{"formula": "CsCoCl3", "space_group": "P6_3/mmc", "share_of_atoms": 0.417, "formation_energy_eV_per_atom": -1.615, "structure_is_from": "the Materials Project"}, {"formula": "KCl3", "space_group": "Pnma", "share_of_atoms": 0.333, "formation_energy_eV_per_atom": -1.197, "structure_is_from": "our own calculations"}, {"formula": "CoCl2", "space_group": "R-3m", "share_of_atoms": 0.25, "formation_energy_eV_per_atom": -1.06, "structure_is_from": "the Materials Project"}], "energy_above_that_mixture_meV_per_atom": 82}, "structure": {"cell": {"a": 6.569, "b": 6.634, "c": 10.027, "alpha": 89.94, "beta": 70.88, "gamma": 61.09}, "sites": [["Cs", "1a", 0, 0, 0], ["K", "1g", 0, 0.5, 0.5], ["Co", "2i", 0.4929, 0.2526, 0.7675], ["Cl", "2i", 0.1182, 0.8331, 0.3133], ["Cl", "2i", 0.2641, 0.5602, 0.6928], ["Cl", "2i", 0.3276, 0.3371, 0.0011], ["Cl", "2i", 0.4984, 0.9446, 0.6871]], "relaxed_in": "r²SCAN+U+rVV10 (U = 2.3 eV on Co)", "before_relaxation": {"source": "a calculated one from the Alexandria database", "space_group": "R-3", "cell": {"a": 6.852, "c": 29.871}, "sites": [["Cs", "3a", 0, 0, 0], ["K", "3b", 0, 0, 0.5], ["Co", "6c", 0, 0, 0.2544], ["Cl", "6c", 0, 0, 0.3273], ["Cl", "18f", 0.0123, 0.389, 0.4358]]}}, "notes_on_the_results": {"notes": ["The crystal's relaxation began in space group R-3 with 12 atoms in the primitive cell, and didn't keep that symmetry.", "Occupations of the d shells' natural orbitals, out of 1 for each spin, with U = 2.3 eV on Co: Co, majority 1.00 × 5 and minority 1.00, 0.36, 0.35, 0.21, 0.19.", "The electrons with a U may settle in several states, and this is the lowest that a search found in this cell. The orbitals with a U have less symmetry than the starting structure, and the atoms were free to follow."]}, "run_times": {"relaxation_and_ground_state": ["The learned potential PET-OMat, first guess at the structure, which DFT may not use (12 atoms): 13 s on 4 vCPUs (AMD EPYC).", "r²SCAN+U+rVV10 single point (12 atoms, 32 k-points, spin-polarised): 2.4 min on 4 vCPUs (Intel Xeon).", "r²SCAN+U+rVV10 search for the lowest filling of the orbitals, 2 runs (12 atoms, spin-polarised, light settings): 2.8 min (16 k-points) and 6.9 min (12 k-points) on 4 vCPUs (Intel Xeon).", "r²SCAN+U+rVV10 search for the lowest filling of the orbitals (24 atoms, 8 k-points, spin-polarised, light settings): 23 s on 16 vCPUs (Intel Xeon).", "r²SCAN+U+rVV10 single point, 4 runs (12 atoms, 32 k-points): from 15 s (light settings) to 47 s (spin-polarised) on 4 vCPUs (Intel Xeon), summing to 2.2 min.", "r²SCAN+U+rVV10 single point, 22 runs (spin-polarised): from 9 s (24 atoms, 16 k-points, light settings) to 28 s (24 atoms, 54 k-points) on 16 vCPUs, summing to 5.2 min.", "r²SCAN+U+rVV10 relaxation, 4 runs (12 atoms, spin-polarised): from 22 s (32 k-points, 4 steps) to 29 s (108 k-points, 2 steps) on 16 vCPUs (Intel Xeon), summing to 1.7 min.", "r²SCAN+U+rVV10 single point with band energies, 3 runs (24 atoms, 54 k-points, spin-polarised): from 35 s (bands at 15 k-points) to 74 s (bands at 62 k-points) on 16 vCPUs (Intel Xeon), summing to 2.8 min.", "Together these used 3.6 vCPU-hours."]}}